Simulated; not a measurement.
{"formula": "La10Se19", "space_group": "P4_2/n", "property": "band gap under pressure", "method": {"name": "r²SCAN+rVV10, from cells of slightly less and more volume with the shape and atoms relaxed, at 0 K", "program": "dft", "known_error": "In our tests of r²SCAN on nine mostly stiff crystals without moments, the gap's dE/d ln V was on average 1.0 eV from the measured one and its dE/dP 7 meV per GPa, though a soft crystal's error per GPa can be many times that."}, "caution": "The crystal's structure or ground state is in some doubt; see the notes after the results.", "structure": {"origin_choice": 2, "cell": {"a": 9.462, "c": 17.107}, "sites": [["La", "4e", 0.75, 0.25, 0.1153], ["La", "8g", 0.043, 0.1528, 0.3795], ["La", "8g", 0.0543, 0.1482, 0.8964], ["Se", "2a", 0.25, 0.25, 0.25], ["Se", "4e", 0.75, 0.25, 0.4341], ["Se", "8g", 0.028, 0.6786, 0.2504], ["Se", "8g", 0.0486, 0.1522, 0.0736], ["Se", "8g", 0.0525, 0.1488, 0.5631], ["Se", "8g", 0.0708, 0.6145, 0.7492]], "relaxed_in": "r²SCAN+rVV10", "starting_structure": "a calculated one from the Materials Project"}, "values": {"gap_slope_with_pressure_meV_per_GPa": -36.4, "gap_slope_with_log_volume_eV": 2.53, "least_direct_gap_slope_with_log_volume_eV": 1.99, "hydrostatic_bulk_modulus_GPa": 69.6}, "ground_state": {"method": "r²SCAN+rVV10", "program": "dft", "energy_above_hull_meV_per_atom": 0, "band_gap_eV": 0.79, "magnetic_order": "none"}, "notes_on_the_results": {"notes": ["With 2% less and more volume (steps of 0.02 in ln V), and the shape and atoms relaxed, the pressure changes by +1.45 and −1.33 GPa, which is a bulk modulus of 69.6 GPa. Each 1% of volume changes a by 0.34% and c by 0.33%.", "The r²SCAN+rVV10 gap changes by −52 meV when squeezed and by +49 meV when stretched, so dE/d ln V is 2.53 eV and dE/dP is −36.4 meV per GPa.", "The least direct gap changes by −41 meV when squeezed and by +38 meV when stretched, so its dE/d ln V is 1.99 eV and its dE/dP is −28.6 meV per GPa.", "The remaining notes are on the crystal's structure and ground state.", "At its size, the gap in r²SCAN+rVV10 is typically 20 to 40% too narrow, by our tests, and can be under half the real one."]}, "run_times": {"this_property": ["r²SCAN+rVV10 relaxation in a fixed cell, 5 runs (58 atoms, 36 k-points): from 50 s (3 steps) to 2.6 min (4 steps) on 16 vCPUs (AMD EPYC), summing to 7.3 min.", "r²SCAN+rVV10 single point with band energies, 3 runs (58 atoms, 18 k-points, bands at 25 k-points): 44 to 62 s each on 16 vCPUs (AMD EPYC), summing to 2.6 min.", "Together these used 2.7 vCPU-hours."]}}